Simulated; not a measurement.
{"formula": "Mo(PO4)F", "space_group": "C2/m", "property": "band gap and magnetic moments under pressure", "method": {"name": "r²SCAN+U (U = 2.7 eV on Mo), from cells of slightly less and more volume with the shape and atoms relaxed, at 0 K", "program": "dft", "known_error": "In our tests of r²SCAN on nine mostly stiff crystals without moments, the gap's dE/d ln V was on average 1.0 eV from the measured one and its dE/dP 7 meV per GPa, though a soft crystal's error per GPa can be many times that, and those tests say nothing of a magnet's slopes."}, "notes": ["The remaining notes are on the crystal's structure and ground state.", "The gap in r²SCAN+U may be too narrow, but a U on Mo or W can also open a gap in a crystal that is really a metal.", "r²SCAN+U can choose the wrong magnetic order, or give one to a crystal that really has none."], "caution": "Some of these results are doubtful; see the notes after them.", "structure": {"cell": {"a": 8.286, "b": 6.354, "c": 7.863, "beta": 117.68}, "sites": [["Mo", "4i", 0.1833, 0, 0.2117], ["P", "4i", 0.3654, 0, 0.6941], ["O", "4i", 0.2188, 0, 0.4859], ["O", "4i", 0.444, 0, 0.2939], ["O", "8j", 0.1537, 0.3075, 0.1986], ["F", "4i", 0.0956, 0, 0.9131]], "relaxed_in": "r²SCAN+U (U = 2.7 eV on Mo)", "starting_structure": "a calculated one from the Alexandria database"}, "values": {"gap_slope_with_pressure_meV_per_GPa": 28.4, "gap_slope_with_log_volume_eV": -1.74, "least_direct_gap_slope_with_log_volume_eV": -1.18, "log_moment_slope_with_log_volume": 0.0, "hydrostatic_bulk_modulus_GPa": 61.4}, "ground_state": {"method": "r²SCAN+U", "program": "dft", "energy_above_hull_meV_per_atom": 26, "band_gap_eV": 1.61, "magnetic_order": "antiferromagnetic"}, "notes_on_the_results": {"notes": ["With 2% less and more volume (steps of 0.02 in ln V), and the shape and atoms relaxed, in the same magnetic order, the pressure changes by +1.30 and −1.15 GPa, which is a bulk modulus of 61.4 GPa. Each 1% of volume changes a by 0.48%, b by 0.04% and c by 0.78%, and the angles too.", "The r²SCAN+U gap changes by +36 meV when squeezed and by −33 meV when stretched, so dE/d ln V is −1.74 eV and dE/dP is 28.4 meV per GPa.", "The least direct gap changes by +26 meV when squeezed and by −22 meV when stretched, so its dE/d ln V is −1.18 eV and its dE/dP is 19.2 meV per GPa.", "The integral of the spin density's size, which is 0.30 μB per atom, changes by 0.00% when squeezed and by −0.01% when stretched, so d ln m/d ln V is 0.00.", "Its elastic constants didn't settle whether the structure is mechanically stable, and these results are for it with its symmetry kept.", "The remaining notes are on the crystal's structure and ground state.", "A U works against bonds between atoms of Mo or W, and favours moments in their place. In this crystal, atoms of Mo or W have moments, and their polyhedra share edges or faces. Not all such neighbours really bond. But if these do, their moments, their couplings and the gap may be false, and a form with shorter bonds may be more stable. An oxide may also seem much more stable than it is: of 36 with such moments, the U lowered the energy above the hull in 28, and by over 100 meV per atom in 11."]}, "run_times": {"this_property": ["r²SCAN+U relaxation in a fixed cell, 9 runs (14 atoms, 245 k-points, spin-polarised): from 46 s (5 steps) to 79 s (7 steps) on 16 vCPUs (AMD EPYC), summing to 8.7 min.", "r²SCAN+U single point with band energies, 3 runs (14 atoms, 245 k-points, spin-polarised): from 19 s (bands at 54 k-points) to 31 s (bands at 63 k-points) on 16 vCPUs (AMD EPYC), summing to 75 s.", "Together these used 2.7 vCPU-hours."]}}